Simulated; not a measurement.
{"formula": "Cd4Te3Se", "space_group": "P-43m", "property": "point defect", "of": {"defect": "F on Te's site"}, "method": {"name": "HSE06 supercell at one k-point, with the atoms held where r²SCAN+rVV10 left them after a search in PBEsol, and corrected for its size", "program": "VASP 6.6.1, with our DFT code for the band gap and the permittivities, and pydefect 0.10.1 for the correction", "known_error": "Twenty donors' levels were 0.13 eV from measured ones on average, but the eight deeper than 0.1 eV were 0.3 off and the worst 1.2."}, "notes": ["Charges from +1 to −1 were calculated, in a supercell of 48 atoms whose images lie 11.1 Å apart. There, at one mean-value k-point, away from Γ, VASP relaxed nine defect structures with PBEsol, and then, with r²SCAN+rVV10, the best at each charge that the defect held. A relaxation stops, often at its first step in the second functional, once it is predicted to gain under 4 meV more in the first or 8 meV in the second, and that gain is counted. One that runs out of steps may have up to 50 meV left. The size correction (after Kumagai and Oba) uses a static permittivity of 10.5.", "A DX centre isn't ruled out, since the search has missed that deep state of charge −1 in other such donors. Only the nearest neighbours are listed, so longer bonds may be left out.", "A shallow level's depth isn't the hybrid's own, since the model takes its mass and permittivity from the study in r²SCAN.", "The remaining notes are on the crystal's structure and ground state.", "Without spin–orbit coupling, a narrow gap in r²SCAN+rVV10 of a compound of Sb, Te, Hg or Tl can be too wide as well as too narrow.", "With spin–orbit coupling a gap in r²SCAN+rVV10 is usually too narrow, so it needn't be nearer the real one than the gap without."], "caution": "Some of these results are doubtful; see the notes after them.", "structure": {"cell": {"a": 6.414}, "sites": [["Cd", "4e", 0.2409, 0.2409, 0.2409], ["Te", "3c", 0, 0.5, 0.5], ["Se", "1a", 0, 0, 0]], "relaxed_in": "r²SCAN+rVV10", "starting_structure": "an ordered model of a disordered alloy, made by putting other elements into a structure from the Materials Project or the Crystallography Open Database and relaxing it with the learned potential PET-OMat"}, "values": {"host_band_gap_eV": 1.44, "stable_charges": [1, 0], "transition_levels": [{"charges": "+1/0", "above_valence_band_eV": 1.43, "below_conduction_band_eV": 0.01, "kind": "shallow donor"}]}, "ground_state": {"method": "r²SCAN+rVV10", "program": "our DFT code", "energy_above_hull_meV_per_atom": 11, "magnetic_order": "none"}, "notes_on_the_results": {"notes": ["VASP then ran HSE06 on three of the defect's structures and on the perfect cell, with the atoms held. Those are the states that were stable in r²SCAN or might become so, and the hybrid hasn't tested any other charge. The valence-band top is the perfect cell's highest level, moved by r²SCAN's step from its k-point to the true top, and the gap of 1.4 eV is HSE06's by our DFT code. These values leave out spin–orbit coupling, which narrows the ground state's gap by 0.23 eV.", "As the Fermi level rises through the gap, the defect's charge goes from +1 to 0. (+1/0) is shallow: no deeper state of its electron was found, and a hydrogen-like model with a calculated band mass of 0.11 free-electron masses binds it by roughly 0.014 eV. No negative state was found to be stable in the gap (though −1 misses by only 0.01 eV).", "Counting from the valence-band top, the study from r²SCAN+rVV10's energies, in the same gap, has (+1/−1) at 1.19 eV.", "At a charge of +1, it has 2 Cd at 2.20 Å, where Te had 4 Cd at 2.81 Å, and lies 0.9 Å off the site.", "Another form of this crystal is 3 meV per atom lower, so this one may be unstable to a distortion that this supercell can't hold."]}, "run_times": {"this_property": ["Our DFT code, r²SCAN single point, 2 runs (8 atoms): 7 s (32 k-points) and 11 s (128 k-points) on 4 vCPUs (AMD EPYC).", "Our DFT code, r²SCAN single point with band energies, 3 runs (8 atoms): from 4 s (32 k-points, bands at 2 k-points) to 10 s (5×5×5 k-mesh, bands at 4 k-points) on 4 vCPUs (AMD EPYC), summing to 21 s.", "Our DFT code, HSE06 single point (8 atoms, 54 k-points): 25 s on 16 vCPUs (AMD EPYC).", "Our DFT code, r²SCAN DFPT Γ-point phonons, permittivity and Born charges with their ground state (8 atoms, 5×5×5 k-mesh, 7×7×7 k-mesh for the density and further k-points of its own for the field's response): 68 s on 16 vCPUs (AMD EPYC).", "pydefect, finite-size charge corrections, 12 runs: 2 to 3 s each on 4 vCPUs, summing to 26 s.", "Its runs, timed or not, include those on the perfect crystal, and the semilocal search for the defect's structures."]}}